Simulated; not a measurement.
{"formula": "MnSn2O6", "space_group": "P4_2/mnm", "property": "Mössbauer parameters", "of": {"nucleus": "119Sn"}, "method": {"name": "r²SCAN", "program": "dft", "known_error": "In our tests its isomer shifts missed 27 measured ones by 0.12 mm/s on average, and its splittings were typically a quarter off, and too large for tin(II)."}, "notes": ["Those differ slightly, which adds to the error of any difference between the runs, and can by itself fail a check.", "The parameters are for atoms at rest. Velocities are for the γ ray of 23.87 keV. They are calculated without the U, on the structure and in the magnetic order that r²SCAN+U gave. The splitting has the sign of eQVzz, for the excited level's tabulated quadrupole moment Q of −132 mb (Stone, IAEA, INDC(NDS)-0833, 2021).", "The hyperfine field rests on the calculated magnetic order, leaves out its orbital and dipolar parts, and isn't given as a value. At Sb in Pd₂MnSb it was 15% too large (Phys. Rev. C 13, OSTI 7362589).", "The isomer shift is against CaSnO₃ or SnO₂, from the density at the nucleus by a straight line that is fitted to the measured shifts of 27 sites. How well it ranks similar crystals hasn't been tested.", "Spin–orbit coupling is left out, which can move the gradients at and beside Sn. In our tests it moved some heavy elements' by next to nothing, and Bi's in Bi₂Se₃ by over half.", "The gradients are those of the magnetic state, whose order, uneven filling of the orbitals or slight distortion can give a site a gradient or an asymmetry that the structure's symmetry forbids.", "Where the asymmetry is near 1, the signs and Vzz's axis say little.", "The remaining notes are on the crystal's structure and ground state.", "In our tests on oxides, the gap in r²SCAN with a U missed measured ones by 0.5 eV on average, and was about as often too wide as too narrow.", "r²SCAN+U can choose the wrong magnetic order, or give one to a crystal that really has none."], "structure": {"cell": {"a": 4.641, "c": 9.306}, "sites": [["Mn", "2a", 0, 0, 0], ["Sn", "4e", 0, 0, 0.3339], ["O", "4f", 0.2928, 0.2928, 0], ["O", "8j", 0.3123, 0.3123, 0.3425]], "relaxed_in": "r²SCAN+U (U = 1.7 eV on Mn)", "starting_structure": "a calculated one from the Alexandria database"}, "values": {"sites": {"Sn": {"isomer_shift_mm_per_s": 0.09, "quadrupole_splitting_mm_per_s": -0.46, "Vzz_1e21_V_per_m2": 4.97, "asymmetry": 0.84, "Vzz_axis": "at right angles to c", "contact_hyperfine_field_T": null}}}, "ground_state": {"method": "r²SCAN+U", "program": "dft", "energy_above_hull_meV_per_atom": 40, "magnetic_order": "ferromagnetic"}, "notes_on_the_results": {"notes": ["At Sn the calculation gives a contact hyperfine field of +17.1 T, counted as positive along the crystal's net spin moment.", "By Löwdin's projections, Sn's valence shell holds 0.81 s and 1.44 p electrons, of which the p orbital along the axis of Vzz holds 0.47 electrons, and the two across it 0.49 each on average. These counts move charge from anions to cations, so they compare only between sites with like neighbours, and to about 0.03 electron. In our tests an imbalance of under 0.2 electron followed the gradient poorly. In a few test crystals an s electron was worth about +3.6 mm/s of shift, and a p electron −0.4."]}, "run_times": {"this_property": ["r²SCAN single point, 2 runs (18 atoms, spin-polarised): 12 s (75 k-points) and 37 s (192 k-points) on 4 vCPUs (AMD EPYC).", "r²SCAN single point with electric field gradients (18 atoms, 192 k-points, spin-polarised): 36 s on 4 vCPUs (AMD EPYC).", "r²SCAN single point (18 atoms, 192 k-points, spin-polarised): 43 s on 4 vCPUs (AMD EPYC).", "Together these used 8.5 vCPU-minutes."]}}